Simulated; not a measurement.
{"formula": "TlMnTiCl6", "space_group": "Cc", "property": "electric field gradients and quadrupole couplings", "method": {"name": "r²SCAN+U+rVV10 (U = 1.7 eV on Mn and 1.4 eV on Ti)", "program": "dft", "known_error": "In our tests on 74 crystals, none a known magnet or with a U, 83 quadrupole couplings lay typically 10% from the measured ones, but small ones can be far off, and in four salts with nearly degenerate d orbitals Fe's Mössbauer splittings were mostly 1.6 to 3 times too large."}, "notes": ["The gradients are for atoms at rest. Vzz is the tensor's principal value of largest size. A coupling is the size of eQVzz/h, for the isotope's tabulated quadrupole moment Q (Stone, IAEA, INDC(NDS)-0833, 2021). A site's number counts its element's sites in the structure's order.", "Spin–orbit coupling is left out, which can move the gradients at and beside Tl. In our tests it moved some heavy elements' by next to nothing, and Bi's in Bi₂Se₃ by over half.", "We haven't compared a gradient at Tl with measurement, so the known error doesn't cover it.", "The gradients are those of the magnetic state, whose order, uneven filling of the orbitals or slight distortion can give a site a gradient or an asymmetry that the structure's symmetry forbids. Where it makes a site's atoms differ, the largest is given. An NQR line leaves out the hyperfine field of that order, which would split it.", "The remaining notes are on the crystal's structure and ground state.", "The crystal's structure is within 0.1 Å of space group P-31c.", "In our tests on five chlorides and bromides, the gap in r²SCAN with a U was up to 1.5 eV too narrow.", "r²SCAN+U+rVV10 can choose the wrong magnetic order, or give one to a crystal that really has none.", "With a U, an order of the d orbitals can distort a crystal far more than it really does."], "caution": "Some of these results are doubtful; see the notes after them.", "structure": {"cell": {"a": 6.493, "b": 11.254, "c": 13.61, "beta": 90.1}, "sites": [["Tl", "4a", 0, 0.0005, 0], ["Mn", "4a", 0.0064, 0.3351, 0.75], ["Ti", "4a", 0.002, 0.3328, 0.25], ["Cl", "4a", 0.1247, 0.495, 0.144], ["Cl", "4a", 0.1813, 0.189, 0.1474], ["Cl", "4a", 0.1976, 0.1841, 0.6465], ["Cl", "4a", 0.3086, 0.3148, 0.3529], ["Cl", "4a", 0.3209, 0.3095, 0.856], ["Cl", "4a", 0.3756, 0.0068, 0.853]], "relaxed_in": "r²SCAN+U+rVV10 (U = 1.7 eV on Mn and 1.4 eV on Ti)", "starting_structure": "a calculated one from the Alexandria database"}, "values": {"sites": {"Tl": {"Vzz_1e21_V_per_m2": -4.25, "asymmetry": 0.11}, "Mn": {"Vzz_1e21_V_per_m2": 0.39, "asymmetry": 0.91, "isotope": "55Mn", "quadrupole_coupling_size_MHz": 3.12, "highest_NQR_line_MHz": 0.837}, "Ti": {"Vzz_1e21_V_per_m2": 8.85, "asymmetry": 0.34, "isotope": "49Ti", "quadrupole_coupling_size_MHz": 52.9, "highest_NQR_line_MHz": 11.2}, "Cl1": {"Vzz_1e21_V_per_m2": -7.11, "asymmetry": 0.51, "Vzz_axis": "at 87° to its shortest bond (to Ti)", "isotope": "35Cl", "quadrupole_coupling_size_MHz": 14.0, "highest_NQR_line_MHz": 7.32}, "Cl2": {"Vzz_1e21_V_per_m2": -7.05, "asymmetry": 0.62, "Vzz_axis": "at 89° to its shortest bond (to Ti)", "isotope": "35Cl", "quadrupole_coupling_size_MHz": 13.9, "highest_NQR_line_MHz": 7.4}, "Cl3": {"Vzz_1e21_V_per_m2": -6.04, "asymmetry": 0.75, "Vzz_axis": "at 89° to its shortest bond (to Ti)", "isotope": "35Cl", "quadrupole_coupling_size_MHz": 11.9, "highest_NQR_line_MHz": 6.51}, "Cl4": {"Vzz_1e21_V_per_m2": -7.16, "asymmetry": 0.59, "Vzz_axis": "at 89° to its shortest bond (to Ti)", "isotope": "35Cl", "quadrupole_coupling_size_MHz": 14.1, "highest_NQR_line_MHz": 7.48}, "Cl5": {"Vzz_1e21_V_per_m2": -6.97, "asymmetry": 0.53, "Vzz_axis": "at 87° to its shortest bond (to Ti)", "isotope": "35Cl", "quadrupole_coupling_size_MHz": 13.8, "highest_NQR_line_MHz": 7.19}, "Cl6": {"Vzz_1e21_V_per_m2": -6.07, "asymmetry": 0.77, "Vzz_axis": "at 89° to its shortest bond (to Ti)", "isotope": "35Cl", "quadrupole_coupling_size_MHz": 12.0, "highest_NQR_line_MHz": 6.56}}}, "ground_state": {"method": "r²SCAN+U+rVV10", "program": "dft", "energy_above_hull_meV_per_atom": 24, "magnetic_order": "ferromagnetic", "kind_of_order_is_decided_in_this_method": false}, "notes_on_the_results": {"notes": ["By Löwdin's projections, Cl1's p orbital along the axis of Vzz holds 1.93 electrons, and the two across it 1.80 each on average; Cl2's p orbital along the axis of Vzz holds 1.92 electrons, and the two across it 1.80 each on average; Cl4's p orbital along the axis of Vzz holds 1.93 electrons, and the two across it 1.80 each on average. These counts move charge from anions to cations, so they compare only between sites with like neighbours, and to about 0.03 electron. In our tests an imbalance of under 0.2 electron followed the gradient poorly.", "Where the asymmetry is near 1, Vzz's sign and axis say little.", "The remaining notes are on the crystal's structure and ground state.", "The crystal's relaxation began in space group P-31c with 18 atoms in the primitive cell, and didn't keep that symmetry.", "The magnetic order is undecided, since the lowest states are too close to rank with confidence.", "The gap depends on the order: in r²SCAN+U+rVV10 and on the same k-points, another state, with opposed spins and no net moment, has a gap that is 0.07 eV wider.", "The electrons with a U may settle in several states, and this is the lowest that a search found in this cell."]}, "run_times": {"this_property": ["r²SCAN+U+rVV10 single point with electric field gradients (18 atoms, 108 k-points, spin-polarised): 2.0 min on 16 vCPUs (Intel Xeon).", "r²SCAN+U+rVV10 single point (18 atoms, 108 k-points, spin-polarised): 2.4 min on 16 vCPUs (Intel Xeon).", "Together these used 70 vCPU-minutes."]}}